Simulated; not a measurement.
{"material": "amorphous Zn₈₀Zr₂₀ oxide", "family": "amorphous oxide semiconductors", "design": {"base": "Zn", "second": "Zr", "second_percent": 20, "third": null, "third_percent": 0, "fourth": null, "fourth_percent": 0}, "nominal_atomic_percent": {"O": 54.55, "Zn": 36.36, "Zr": 9.09}, "method": "The learned potential PET-MAD-S 1.6 cooled 6 melts of about 99 atoms (starting temperature 2900 to 3900 K) at 63 to 85 K/ps, with its pressure corrected to DFT's, to 45% of their starting temperature, and then to 300 K in a few ps. r²SCAN+rVV10 then relaxed each glass's atoms and volume at 0 K. Springs kept the hot anions from pairing. So fast a quench leaves more disorder than a real glass has, and the composition may really crystallise or unmix. VASP then calculated the cells in r²SCAN+rVV10 at one k-point, without spin. A cell counts as relaxed if no force is over 0.15 eV/Å. A learned potential proposes how the ions follow a strain or a field, and directions in which it slides are pinned. That can leave one cell's modulus a fifth too high. The moduli are Voigt's averages, an upper bound. Neighbours are counted within 1.32 times the cation's usual distance to its three nearest anions, and their means are over the cations. The mean bond length averages each kind of bond's median. The formation energy is from the elements' crystals and molecules, whose runs had their own cutoff and k-meshes, with no correction. The electrons' responses are plain r²SCAN's. ε∞ is from our DFT code, by perturbation theory on a 3×3×3 mesh, with the cells as VASP had relaxed them. The ions' part of κ is VASP's, with Born charges from a finite field at one k-point. The spectrum is VASP's, of independent electrons on a 3×3×3 mesh, with the empty bands raised by HSE06's shift. Tauc's line is fitted where α is 30,000 to 200,000 per cm, and no gap is given where it ends well below the cells' lowest transitions. The index is at 633 nm, from our DFT code's ε∞, with that spectrum's dispersion.", "check_against_measurements": {"summary": "Against measurements on dense films and bulk glasses of oxides and oxynitrides, this method's mean error, and its root-mean-square error in a change, were: density 1% low and 5% (45 cases); Young's modulus 18% low and 21% (29 cases); index 1% high and 3% (34 cases); dielectric constant κ 3% low and 37% (76 cases); Tauc gap 13% low and 23% (31 cases, and 1 with no value). Over amorphous materials of all sorts, they were 1% high and 2% for 50 bond lengths, and 1% high and 13% for 53 coordination numbers. No formation energy or thermal conductivity was compared. Those cases had ε∞ from VASP's finite field at one k-point, so the index and κ with our DFT code's ε∞ haven't been compared with measurements.", "properties": {"density": {"bar": "met", "least_change_taken_as_resolved": "12%"}, "Young's modulus": {"bar": "missed, with an error in a change of 21% (23% among films), against a bar of 11% and 64% for predicting no change", "least_change_taken_as_resolved": "26%"}, "refractive index": {"bar": "missed, with an error in a change of 4.1% among films, against a bar of 3.5% and 19% for predicting no change", "least_change_taken_as_resolved": "7%"}, "dielectric constant κ": {"bar": "missed, with an error in a change of 37% (45% among films), against a bar of 15% and 90% for predicting no change", "least_change_taken_as_resolved": "57%"}, "mean bond length": {"bar": "missed, with an error in a change of 2.7% among films, against a bar of 2% and 22% for predicting no change", "least_change_taken_as_resolved": "4%"}, "mean coordination number": {"bar": "missed, with an error in a change of 13% (15% among films), against a bar of 10% and 69% for predicting no change", "least_change_taken_as_resolved": "17%"}}}, "density_g_per_cm3": {"mean": 5.494, "standard_error": 0.05, "cells": 6}, "youngs_modulus_gpa": {"mean": 95.065, "standard_error": 2.005, "cells": 6}, "refractive_index": {"mean": 2.092, "standard_error": 0.013, "cells": 4}, "static_dielectric_constant": {"mean": 15.73, "standard_error": 0.772, "cells": 4}, "mean_coordination": {"mean": 4.541, "standard_error": 0.041, "cells": 6}, "mean_bond_length_angstrom": {"mean": 2.019, "standard_error": 0.002, "cells": 6}, "formation_energy_ev_per_atom": {"mean": -2.09, "standard_error": 0.006, "cells": 6}, "reuss_lower_bound_on_youngs_modulus_gpa": 88.688, "neighbours": {"O": {"Zn": {"number": 2.793, "median_distance_angstrom": 1.987}, "Zr": {"number": 0.991, "median_distance_angstrom": 2.109}}, "Zn": {"O": {"number": 4.19, "median_distance_angstrom": 1.987}}, "Zr": {"O": {"number": 5.944, "median_distance_angstrom": 2.109}}}, "notes_on_the_results": {"remarks": ["HSE06's highest filled and lowest empty levels at Γ, which may be a defect's, lie 3.26, 3.22, 3.19, 3.21 eV apart in the cells. It puts the six levels on each side of the gap 1.26 eV further apart, on average, than r²SCAN does.", "No Tauc gap is given, since the fitted line ends below the cells' lowest transitions.", "The cells' own indices are 2.090, 2.086, 2.064, 2.128, and those cells' mean density is 5.523 g/cm³."]}, "run_times": ["r²SCAN response to a field in our DFT code, 4 runs (99 atoms): 27 to 33 s each on one H100."]}